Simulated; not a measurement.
{"formula": "NiVO3", "space_group": "P-1", "property": "orbital make-up of the electronic states", "method": {"name": "r²SCAN+U (U = 2.4 eV on Ni and 1 eV on V), with Löwdin's projections of the states", "program": "our DFT code", "known_error": "In our tests on eleven compounds of Cr to Ni, VASP's U, which acts on other orbitals than our DFT code's, gave the d states 1 to 9 points more of the valence edge, in one made the lowest empty state another band's, and moved the d states' centre up by up to 0.4 eV and the anion's p down by up to 0.6 in the five where those were compared, while another choice of orbitals often changes a share by 10 to 60% of itself."}, "notes": ["Our DFT code projects the states on free atoms' orbitals, made orthogonal by Löwdin's method, and our own script averages over energy, so counts and shares are approximate.", "A shell's centre is the mean energy of the middle 80% of its filled states, over all its element's atoms, and its marks are the means around their 10% and 90% points. Its count includes its share of the bonds, so a formally empty shell has one too.", "What a shell has below the lowest energy that is counted, as in the 2s bands of N, O and F, is left out, so its count can be short.", "Energies are from the valence-band top, and states are counted down to −12 eV. A shell may have gaps between its marks, so its centre is a mean and needn't be a level. Weight in a distant band can pull a mark far out, and the centre too.", "The U lowers the filled states of the shell that it acts on and raises the empty ones, so these figures depend on its size.", "The shares of the highest filled and the lowest empty state are means over any states that are degenerate with them. Those within 0.3 eV can differ, since a flatter band nearby can outweigh that state.", "The rest of the states lies in shells that aren't named, such as most elements' outer s, or in no orbital, as between the atoms. Most metals' empty p shells aren't projected on, so their neighbours' counts and shares take in part of that weight.", "The remaining notes are on the crystal's structure and ground state.", "In our tests on oxides, the gap in r²SCAN with a U missed measured ones by 0.5 eV on average, and was about as often too wide as too narrow.", "r²SCAN+U can choose the wrong magnetic order, or give one to a crystal that really has none."], "caution": "The crystal's structure or ground state is in some doubt; see the notes after the results.", "values": {"filled_shells": {"Ni 3d": {"electrons_per_atom": 8.2, "centre_eV": -3.61, "lower_mark_eV": -6.3, "upper_mark_eV": -1.9}, "V 3d": {"electrons_per_atom": 2.9, "centre_eV": -3.6, "lower_mark_eV": -6.5, "upper_mark_eV": -0.2}, "O 2p": {"electrons_per_atom": 5.0, "centre_eV": -4.16, "lower_mark_eV": -6.5, "upper_mark_eV": -1.8}}, "shares_within_0.3_eV_of_the_valence_band_top_percent": {"V 3d": 67, "O 2p": 28, "Ni 3d": 3, "the rest": 2}, "shares_within_0.3_eV_of_the_conduction_band_bottom_percent": {"V 3d": 75, "O 2p": 17, "Ni 3d": 4, "the rest": 4}, "shares_of_the_highest_filled_state_percent": {"V 3d": 64, "O 2p": 31, "Ni 3d": 3, "the rest": 2}, "shares_of_the_lowest_empty_state_percent": {"V 3d": 74, "O 2p": 14, "Ni 3d": 8, "the rest": 4}}, "structure": {"cell": {"a": 4.896, "b": 4.982, "c": 5.366, "alpha": 62.64, "beta": 64.54, "gamma": 61.33}, "sites": [["Ni", "2i", 0.1519, 0.148, 0.0522], ["V", "2i", 0.3571, 0.3385, 0.4433], ["O", "2i", 0.0723, 0.4438, 0.2618], ["O", "2i", 0.265, 0.9367, 0.7364], ["O", "2i", 0.4596, 0.7284, 0.2599]], "relaxed_in": "r²SCAN+U (U = 2.4 eV on Ni and 1 eV on V)", "starting_structure": "a calculated one from the Materials Project"}, "ground_state": {"method": "r²SCAN+U", "program": "our DFT code", "energy_above_hull_meV_per_atom": 12, "magnetic_order": "antiferromagnetic"}, "notes_on_the_results": {"notes": ["The remaining notes are on the crystal's structure and ground state.", "The crystal's relaxation began in space group P1 with 10 atoms in the primitive cell, and ended within 0.03 Å of the higher symmetry of space group P-1.", "The electrons with a U may settle in several states, and this is the lowest that a search found in this cell."]}, "run_times": {"this_property": ["Our DFT code, r²SCAN+U single point with density of states (20 atoms, 108 k-points, 1,092-point k-mesh for the density of states, spin-polarised): 3.5 min on 16 vCPUs (AMD EPYC)."]}}